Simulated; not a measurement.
{"formula": "Ca3YSn12", "space_group": "P4/mmm", "property": "orbital make-up of the electronic states", "method": {"name": "r²SCAN, with Löwdin's projections of the states", "program": "our DFT code", "known_error": "In our tests on 61 crystals, our DFT code and VASP agreed within 0.05 eV on a centre and 1 point on a share nine times in ten, but another choice of orbitals often changes a share by 10 to 60% of itself, and typically moves a centre by 0.1 eV, or by 0.3 for an early metal's d and 0.7 for a metal's p."}, "notes": ["Our DFT code projects the states on free atoms' orbitals, made orthogonal by Löwdin's method, and our own script averages over energy, so counts and shares are approximate.", "A shell's centre is the mean energy of the middle 80% of its filled states, over all its element's atoms, and its marks are the means around their 10% and 90% points. Its count includes its share of the bonds, so a formally empty shell has one too.", "Energies are from the Fermi level, and states are counted down to −17 eV. A shell may have gaps between its marks, so its centre is a mean and needn't be a level. Weight in a distant band can pull a mark far out, and the centre too.", "Densities of states are of both spins, and are converged to about 5%, except beside narrow peaks and in dips. Those at the Fermi level are averaged over about 0.1 eV, so beside a steep edge they take in its tail.", "The rest of the states lies in shells that aren't named, such as most elements' outer s, or in no orbital, as between the atoms. Most metals' empty p shells aren't projected on, so their neighbours' counts and shares take in part of that weight.", "The empty d shell of Ca is projected on for the shares, and not for the counts.", "The d shells of Ca and Y are wide enough to take in part of the neighbours' states, so their weight in the filled states and at the Fermi level can be too high.", "These states are calculated without spin–orbit coupling, which would split Sn 5p.", "The remaining notes are on the crystal's structure and ground state.", "r²SCAN puts grey tin, the reference for Sn, about 0.1 eV per atom too far below white tin, the metal (against the real difference in Mehl et al., arXiv:2010.07168). So a metal's formation energy can be about 0.1 eV too high for each Sn atom, as our fit to measured intermetallics also finds, with a wide scatter. That changes its energy above the hull only where elemental Sn is a competing phase."], "values": {"filled_shells": {"Y 4d": {"electrons_per_atom": 2.2, "centre_eV": -2.88, "lower_mark_eV": -7.5, "upper_mark_eV": -0.6}, "Sn 5s": {"electrons_per_atom": 1.6, "centre_eV": -7.0, "lower_mark_eV": -9.9, "upper_mark_eV": -2.2}, "Sn 5p": {"electrons_per_atom": 2.7, "centre_eV": -3.03, "lower_mark_eV": -7.7, "upper_mark_eV": -0.7}}, "states_at_the_fermi_level_per_eV_per_atom": 0.37, "mean_states_per_eV_per_atom_in_ranges_from_the_fermi_level": {"−1.5 to 0 eV": 0.44, "−0.3 to 0 eV": 0.28, "0 to 0.3 eV": 0.44, "0 to 1.5 eV": 0.51}, "shares_at_the_fermi_level_percent": {"Sn 5p": 64, "Ca 3d": 12, "Sn 5s": 10, "Y 4d": 8, "the rest": 5}, "states_at_the_fermi_level_per_eV_per_atom_of_its_element": {"Ca 3d": 0.24, "Y 4d": 0.47, "Sn 5s": 0.05, "Sn 5p": 0.32}}, "structure": {"cell": {"a": 4.731, "c": 18.868}, "sites": [["Ca", "1a", 0, 0, 0], ["Ca", "2g", 0, 0, 0.252], ["Y", "1b", 0, 0, 0.5], ["Sn", "1c", 0.5, 0.5, 0], ["Sn", "1d", 0.5, 0.5, 0.5], ["Sn", "2h", 0.5, 0.5, 0.2498], ["Sn", "4i", 0, 0.5, 0.1254], ["Sn", "4i", 0, 0.5, 0.3763]], "relaxed_in": "r²SCAN", "starting_structure": "a calculated one from the Alexandria database"}, "ground_state": {"method": "r²SCAN", "program": "our DFT code", "energy_above_hull_meV_per_atom": 56, "magnetic_order": "none"}, "notes_on_the_results": {"notes": ["Within 1.5 eV of the Fermi level the density of states, per eV and atom and averaged over about 0.1 eV, is highest (0.60) at +0.35 eV. Within 1.5 eV of the Fermi level it is lowest (0.25) at −0.25 eV."]}, "run_times": {"this_property": ["Our DFT code, r²SCAN single point with density of states, 2 runs (16 atoms, 192 k-points, 784-point k-mesh for the density of states): 47 to 48 s each on 16 vCPUs (AMD EPYC).", "Of these, the runs added for the analysis of the shells (methods run: r²SCAN) used 13 vCPU-minutes.", "Of these, the runs added for the analysis of the Fermi level (methods run: r²SCAN) used 13 vCPU-minutes.", "A calculation may also rest on runs that weren't added for it."]}}